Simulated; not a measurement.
{"formula": "ZnCoTe3O8", "space_group": "C2", "property": "Bader charges", "method": {"name": "r²SCAN+U (U = 2.3 eV on Co), with Bader's analysis of the density", "program": "our DFT code", "known_error": "In our tests on over 100 crystals, our DFT code's and VASP's mean charges of an element differed by 0.01 e in the median, and by about 0.3 e at most, in perchlorates, where our DFT code's match a calculation with all the electrons."}, "notes": ["A Bader charge is not an oxidation state: in a salt it's usually smaller, and in an alloy it also counts how the atoms share the space.", "Our own script averages the atoms' charges, and gives any maximum of the density on a bond between two like atoms of a non-metal or metalloid to those atoms.", "The values leave out spin–orbit coupling.", "The remaining notes are on the crystal's structure and ground state.", "In our tests on oxides, the gap in r²SCAN with a U missed measured ones by 0.5 eV on average, and was about as often too wide as too narrow.", "r²SCAN+U can choose the wrong magnetic order, or give one to a crystal that really has none."], "structure": {"cell": {"a": 12.734, "b": 5.203, "c": 11.71, "beta": 99.25}, "sites": [["Zn", "4c", 0.2284, 0, 0.0956], ["Co", "4c", 0.2284, 0.5843, 0.5997], ["Te", "2a", 0, 0.651, 0], ["Te", "2b", 0, 0.9392, 0.5], ["Te", "4c", 0.1358, 0.5923, 0.306], ["Te", "4c", 0.1369, 0.9879, 0.8026], ["O", "4c", 0.0798, 0.7145, 0.6059], ["O", "4c", 0.0807, 0.8765, 0.1046], ["O", "4c", 0.113, 0.6774, 0.8888], ["O", "4c", 0.1142, 0.905, 0.3911], ["O", "4c", 0.1945, 0.4114, 0.4405], ["O", "4c", 0.2006, 0.1641, 0.9374], ["O", "4c", 0.2364, 0.2711, 0.7146], ["O", "4c", 0.2383, 0.2971, 0.2206]], "relaxed_in": "r²SCAN+U (U = 2.3 eV on Co)", "starting_structure": "a calculated one from the Materials Project"}, "values": {"mean_charges_e": {"Zn": 1.41, "Co": 1.45, "Te": 2.37, "O": -1.24}, "mean_basin_volumes_Å3": {"Zn": 9.3, "Co": 9.7, "Te": 19.9, "O": 14.1}}, "ground_state": {"method": "r²SCAN+U", "program": "our DFT code", "energy_above_hull_meV_per_atom": 0, "magnetic_order": "antiferromagnetic"}, "run_times": {"this_property": ["Our DFT code, r²SCAN+U single point with Bader charges (52 atoms, 49 k-points, spin-polarised): 2.0 min on 16 vCPUs (AMD EPYC)."]}}